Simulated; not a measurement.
{"formula": "Mn4GeS8", "space_group": "R-3m", "property": "magnetic ground state among collinear orders", "method": {"name": "r²SCAN", "program": "dft", "known_error": "On metals of V to Ni other than oxides and halides in our tests, it told rightly whether a magnet has a net moment or is an antiferromagnet in 82 of 96, made strong magnets' net moments 14% too large on average, and gave moments to 13 of 22 that have no magnetic order. Its competing phases and elements may have used any of our builds. Put on one zero, their energies agreed within 0.13 meV per atom in nine of ten, but about one magnetic run in fifty ended in another state."}, "notes": ["The moments are spins alone, and a site's is that within a sphere whose radius is about 0.4 of its atom's shortest bond.", "A label such as Mn1 counts that element's sites, in the structure's order.", "The polarisation is averaged over about 0.1 eV.", "Moments that are too large can reverse the polarisation's sign, as they do in iron.", "In our tests r²SCAN made most magnetic metals' net moments too large, a few by over half. A weak moment can be several times too large, and even a large one may not be real.", "Without a U, r²SCAN can turn an insulating sulfide or selenide with moments into a metal, as r²SCAN did GaV₄S₈ in our tests, though most such metals had no gap in HSE06 either."], "caution": "Some of these results are doubtful; see the notes after them.", "structure": {"cell": {"a": 6.942, "c": 17.855}, "sites": [["Mn", "3a", 0, 0, 0], ["Mn", "9e", 0.5, 0, 0], ["Ge", "3b", 0, 0, 0.5], ["S", "6c", 0, 0, 0.2615], ["S", "18h", 0.1615, 0.8385, 0.5908]], "relaxed_in": "r²SCAN", "starting_structure": "a calculated one from the Alexandria database"}, "values": {"magnetic_order": "ferromagnetic", "kind_of_order_is_decided_in_this_method": true, "net_moment_μB_per_formula_unit": 14.02, "magnetisation_T": 0.66, "site_moments_μB": {"Mn1": 4.05, "Mn2": 3.29, "S1": -0.13, "S2": -0.08}, "spin_polarisation_at_fermi_level_percent": 97, "list_of_orders": [{"order": "parallel spins", "energy_meV_per_magnetic_atom": 0}, {"order": "spins opposed in 1/3 of the Mn1–Mn2 pairs at 3.47 Å, 2/3 of the Mn2–Mn2 pairs at 3.47 Å and 1/3 of the Mn1–Mn2 pairs at 6.28 Å", "energy_meV_per_magnetic_atom": 30}, {"order": "spins opposed in none of the Mn1–Mn2 pairs at 3.47 Å, none of the Mn2–Mn2 pairs at 3.47 Å and half of the Mn1–Mn2 pairs at 6.28 Å", "energy_meV_per_magnetic_atom": 36}, {"order": "spins opposed in all of the Mn1–Mn2 pairs at 3.47 Å, none of the Mn2–Mn2 pairs at 3.47 Å and all of the Mn1–Mn2 pairs at 6.28 Å", "energy_meV_per_magnetic_atom": 49}]}, "ground_state": {"method": "r²SCAN", "program": "dft", "energy_above_hull_meV_per_atom": 79}, "notes_on_the_results": {"notes": ["By their coarse meshes of k-points, the list's energies can be several meV off.", "Another structure of this formula, one built by analogy in space group F222, lies 10 meV per atom below the crystal.", "This is the lowest state found from 11 collinear starts. The list's distances and energies, per Mn, are from rougher runs with fewer k-points, on the structure relaxed from parallel spins. With the two compared states relaxed and with the full k-points, the best other state of short period (spins opposed in 2/3 of the Mn1–Mn2 pairs at 3.47 Å, 2/3 of Mn2–Mn2 at 3.47 Å and 2/3 of Mn1–Mn2 at 6.28 Å) lies 44 meV per Mn higher. An order that turns over less often, as with two layers up and two down, or unevenly, as with one spin in four, lies closer to parallel spins, at +25 meV per Mn with the full k-points, but isn't counted as the best other state. At least one more order whose period is longer than the shortest in its direction lies closer too, and isn't counted either. The list leaves out further states, from +46 up.", "The Mn ions lie on a symmetry axis and, by a rough count from the net moment, may have their d level partly filled, and no run started from a Jahn–Teller distortion that alternates from ion to ion. So r²SCAN could have missed a gap that needs such a distortion, or an order of the orbitals or charges."]}}